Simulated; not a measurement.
{"formula": "C12H8Cl2N2Pb", "space_group": "C2/c", "property": "band gap under pressure", "method": {"name": "r²SCAN+rVV10, from cells of slightly less and more volume with the shape and atoms relaxed, at 0 K", "program": "dft", "known_error": "In our tests of r²SCAN on nine mostly stiff crystals without moments, the gap's dE/d ln V was on average 1.0 eV from the measured one and its dE/dP 7 meV per GPa, though a soft crystal's error per GPa can be many times that."}, "notes": ["Its molecules, chains or layers are only weakly bound to one another, so the modulus, and any slope per GPa, is rough.", "The slopes leave out spin–orbit coupling, which can change them.", "The remaining notes are on the crystal's structure and ground state.", "Without spin–orbit coupling, the gap in r²SCAN+rVV10 of a halide of Tl or Pb is typically about 10% too narrow."], "structure": {"cell": {"a": 15.591, "b": 10.128, "c": 8.1, "beta": 103.99}, "sites": [["N", "8f", 0.0718, 0.245, 0.3884], ["H", "8f", 0.0676, 0.2061, 0.8685], ["H", "8f", 0.1652, 0.341, 0.5698], ["H", "8f", 0.1838, 0.0828, 0.0695], ["H", "8f", 0.2427, 0.1344, 0.6938], ["Pb", "4e", 0, 0.4532, 0.25], ["C", "8f", 0.037, 0.1145, 0.8145], ["C", "8f", 0.0382, 0.1285, 0.3205], ["C", "8f", 0.0763, 0.0064, 0.3851], ["C", "8f", 0.1421, 0.2448, 0.5187], ["C", "8f", 0.1524, 0.0095, 0.52], ["C", "8f", 0.1851, 0.1289, 0.5878], ["Cl", "8f", 0.1253, 0.4118, 0.048]], "relaxed_in": "r²SCAN+rVV10", "starting_structure": "a measured one from the Crystallography Open Database"}, "values": {"gap_slope_with_pressure_meV_per_GPa": -98.3, "gap_slope_with_log_volume_eV": 1.11, "least_direct_gap_slope_with_log_volume_eV": 1.11, "hydrostatic_bulk_modulus_GPa": 11.3}, "ground_state": {"method": "r²SCAN+rVV10", "program": "dft", "energy_above_hull_meV_per_atom": 183, "band_gap_eV": 2.44, "band_gap_with_spin_orbit_eV": 2.4, "magnetic_order": "none"}, "notes_on_the_results": {"notes": ["With 2% less and more volume (steps of 0.02 in ln V), and the shape and atoms relaxed, the pressure changes by +0.24 and −0.21 GPa, which is a bulk modulus of 11.3 GPa. Each 1% of volume changes a by 0.52%, b by 0.24% and c by 0.36%, and the angles too.", "The r²SCAN+rVV10 gap changes by −22 meV when squeezed and by +23 meV when stretched, so dE/d ln V is 1.11 eV and dE/dP is −98.3 meV per GPa.", "The gap stays direct, so the least direct gap has nearly the same slope."]}, "run_times": {"this_property": ["r²SCAN+rVV10 relaxation in a fixed cell, 9 runs (50 atoms, 64 k-points): from 16 s (1 step) to 59 s (7 steps) on 16 vCPUs (AMD EPYC), summing to 5.5 min.", "r²SCAN+rVV10 single point with band energies, 3 runs (50 atoms, 18 k-points): from 11 s (bands at 24 k-points) to 16 s (bands at 36 k-points) on 16 vCPUs (AMD EPYC), summing to 42 s.", "Together these used 99 vCPU-minutes."]}}